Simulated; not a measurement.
{"formula": "Ni6AlSi", "space_group": "P4/mmm", "property": "magnetic ground state among collinear orders", "method": {"name": "r²SCAN", "program": "dft", "known_error": "On metals of V to Ni other than oxides and halides in our tests, it told rightly whether a magnet has a net moment or is an antiferromagnet in 82 of 96, made strong magnets' net moments 14% too large on average, and gave moments to 13 of 22 that have no magnetic order. Its competing phases and elements may have used any of our builds. Put on one zero, their energies agreed within 0.13 meV per atom in nine of ten, but about one magnetic run in fifty ended in another state."}, "caution": "Some of these results are doubtful; see the notes after them.", "structure": {"cell": {"a": 3.612, "c": 6.577}, "sites": [["Ni", "1a", 0, 0, 0], ["Ni", "1d", 0.5, 0.5, 0.5], ["Ni", "4i", 0, 0.5, 0.2408], ["Al", "1b", 0, 0, 0.5], ["Si", "1c", 0.5, 0.5, 0]], "relaxed_in": "r²SCAN", "starting_structure": "a calculated one from the Open Quantum Materials Database"}, "values": {"magnetic_order": "none", "kind_of_order_is_decided_in_this_method": true, "net_moment_μB_per_formula_unit": 0.0}, "ground_state": {"method": "r²SCAN", "program": "dft", "energy_above_hull_meV_per_atom": 42}, "notes_on_the_results": {"notes": ["The crystal's relaxation moved far from the starting structure.", "Another structure of this formula, one from the Materials Project in space group P4/mmm too but with its atoms arranged differently, lies 42 meV per atom below the crystal.", "No lower state came from starting with parallel or opposed spins. The first, coarse run had moments, which died in the relaxation."]}}